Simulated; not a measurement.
{"formula": "YbPd", "space_group": "Pm-3m", "property": "surface energy and work function", "of": {"face": "(1 0 0)", "termination": "half a plane of Pd, with Yb at 1.73 Å beneath it as cut"}, "method": {"name": "r²SCAN on a slab", "program": "dft", "known_error": "In our r²SCAN tests on four faces of Fe and Ni, work functions were 0.25 to 1.0 eV too low, and Fe's mean surface energy matched measurement; other magnets' are untested."}, "notes": ["The slab was started in the crystal's magnetic order, and no other was tried at the face.", "Its f electrons can settle in other orbitals than the crystal's, which isn't checked directly. In our tests that moved a metal's surface energy by about 0.1 J/m², and made an oxide's far too high.", "The surface stress is rough: in our test on one face of a metal, it went from 0.8 to 1.9 N/m with the mesh and the thickness.", "The moments are sizes, for each element's outermost atoms, however deep those lie. Each is within a sphere whose radius is about 0.4 of its atom's shortest bond, so a change in that bond at the face changes the value by that alone.", "The cut leaves half of one plane on each side, and a face that ends in a whole plane can have very different values.", "The slab is bare and stoichiometric. A learned potential (PET-OMat) chose its cut and starting positions, from which r²SCAN relaxed it. A reconstruction may have been missed, and no other thickness was tried.", "The values leave out spin–orbit coupling.", "The remaining notes are on the crystal's structure and ground state.", "A real form can lie above another if it is made at high pressure or temperature. DFT can also misrank two forms, as r²SCAN puts rutile above anatase, and hcp Co above bcc.", "r²SCAN binds trivalent Yb too weakly, by about 0.6 eV for each Yb atom beyond its usual error, and divalent YbCl₂ by 0.4, in our tests against measurement. It also puts Yb's filled 4f levels too high, which narrows the gap of a compound of divalent Yb or closes it."], "caution": "Some of these results are doubtful; see the notes after them.", "values": {"surface_energy_J_per_m2": 1.43, "work_function_eV": 3.84, "tensile_surface_stress_averaged_over_directions_N_per_m": -0.8, "outer_atoms_move_out_from_slab_middle_A": {"Pd": -0.34}, "moment_within_spheres_of_topmost_atoms_μB": {"Yb": 0.29}, "their_moment_within_spheres_in_the_crystal_μB": {"Yb": 0.33}}, "structure": {"cell": {"a": 3.466}, "sites": [["Yb", "1a", 0, 0, 0], ["Pd", "1b", 0.5, 0.5, 0.5]], "relaxed_in": "r²SCAN", "starting_structure": "a measured one from the Crystallography Open Database", "slab": {"atoms": 12, "thickness_A": 10.4, "surface_cell": {"a": 4.9, "b": 4.9, "gamma": 90.0}}}, "ground_state": {"method": "r²SCAN", "program": "dft", "energy_above_hull_meV_per_atom": 16, "magnetic_order": "antiferromagnetic", "kind_of_order_is_decided_in_this_method": false}, "notes_on_the_results": {"notes": ["Those differ slightly, which adds to the error of any difference between the runs, and can by itself fail a check.", "The cut breaks 33.3 Yb–Pd (3.00 Å), 25.0 Pd–Pd (3.46 to 3.47 Å) and 8.3 Yb–Yb (3.46 Å) bonds per nm², for the two new faces together.", "Another cut of this face gives 1.52 J/m², as the mean of its two sides.", "The remaining notes are on the crystal's structure and ground state.", "The crystal lies 16 meV per atom above another structure of this formula, one built by analogy with a form of YPd, in space group Cmcm.", "The magnetic order is undecided, since the lowest states are too close to rank with confidence. DFT often gives a metal weak moments that the real one lacks, so this one's may not be real.", "Spin–orbit coupling takes the ground state's density of states at the Fermi level from 2.22 to 4.00 per eV per atom. So large a change may come from a sharp peak, and is then unreliable.", "Spin–orbit coupling takes the ground state's largest spin moment from 0.32 to 0.21 μB."]}, "run_times": {"this_property": ["The learned potential PET-OMat, first guess at the structure, which DFT may not use (4 atoms): 11 s on 4 vCPUs (AMD EPYC).", "The learned potential PET-OMat, screening and relaxations of candidate slabs, 3 runs (at most 96 atoms): from 21 s (1 face) to 58 s (7 faces) on 16 vCPUs (AMD EPYC), summing to 2.0 min.", "r²SCAN relaxation in a fixed cell, with its SCF unconverged, 3 runs (spin-polarised, cell with vacuum): from 6.6 min (12 atoms, 88 k-points) to 35 min (24 atoms, 40 k-points) on 16 vCPUs (AMD EPYC), summing to 63 min.", "r²SCAN relaxation in a fixed cell, 2 runs (12 atoms, spin-polarised, cell with vacuum, 4 steps): 4.6 min (64 k-points) and 24 min (88 k-points) on 16 vCPUs (AMD EPYC).", "r²SCAN relaxation in a fixed cell, 2 runs (24 atoms, 40 k-points, spin-polarised, cell with vacuum): 88 min (4 steps) and 99 min (5 steps) on 32 vCPUs (AMD EPYC).", "r²SCAN single point, with its SCF unconverged, 4 runs (spin-polarised, cell with vacuum): from 9.5 min (12 atoms, 192 k-points) to 59 min (24 atoms, 84 k-points) on 16 vCPUs (AMD EPYC), summing to 2.6 h.", "r²SCAN single point, 4 runs (spin-polarised, cell with vacuum): from 12 min (12 atoms, 192 k-points) to 2.2 h (24 atoms, 84 k-points) on 32 vCPUs, summing to 6.2 h.", "r²SCAN single point (12 atoms, 144 k-points, spin-polarised, cell with vacuum): 12 min on 16 vCPUs (AMD EPYC).", "r²SCAN single point, 3 runs (4 atoms, spin-polarised): from 31 s (2,736 k-points) to 93 s (2,772 k-points) on 4 vCPUs (AMD EPYC), summing to 3.3 min.", "r²SCAN single point (12 atoms, 144 k-points, spin-polarised, cell with vacuum): 36 s on 16 vCPUs (AMD EPYC).", "r²SCAN relaxation in a fixed cell, 2 runs (spin-polarised, cell with vacuum, 4 steps): 1.8 min (12 atoms, 64 k-points) and 3.6 min (24 atoms, 40 k-points) on 16 vCPUs (AMD EPYC).", "Together these used 370 vCPU-hours.", "These runs were for 6 cuts of its faces together."]}}